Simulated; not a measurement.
{"formula": "Au5ZnBi", "space_group": "P4/mmm", "property": "plasma frequency and Fermi velocity", "method": {"name": "r²SCAN", "program": "The DFT code and BoltzTraP2 26.3.1", "known_error": "In our tests on 28 metals, its plasma frequencies missed the measured ones by 13% in the median and were mostly too high, most of all in the magnets Fe and FeSn, at 1.7 and 2.6 times the measured."}, "notes": ["BoltzTraP2 interpolated the bands from 360 irreducible k-points. The sums over the Fermi surface are at 300 K, without spin–orbit coupling. The plasma frequency is Drude's, unscreened. All electrons are taken to have one mean free path λ, which isn't calculated. Correlations that make electrons heavier are left out."], "structure": {"cell": {"a": 3.986, "c": 8.779}, "sites": [["Au", "1a", 0, 0, 0], ["Au", "4i", 0, 0.5, 0.237], ["Zn", "1c", 0.5, 0.5, 0], ["Bi", "1b", 0, 0, 0.5]], "relaxed_in": "r²SCAN", "starting_structure": "a calculated one from the Alexandria database"}, "values": {"plasma_frequency_eV": 5.81, "rms_fermi_velocity_1e5_m_per_s": 9.54, "resistivity_times_mean_free_path_1e-16_ohm_m2": 14.9, "lowest_plasma_frequency_eV": 5.47, "highest_plasma_frequency_eV": 5.98, "resistivity_times_mean_free_path_along_best_axis_1e-16_ohm_m2": 14.0, "resistivity_times_mean_free_path_along_worst_axis_1e-16_ohm_m2": 17.3}, "ground_state": {"method": "r²SCAN", "program": "dft", "energy_above_hull_meV_per_atom": 68, "magnetic_order": "none"}, "notes_on_the_results": {"notes": ["The plasma frequency is 5.98 eV in the ab plane and 5.47 along c, with a root mean square of 5.81. On their own k-mesh, these sums have 0.28 states per eV and atom at the Fermi level.", "The resistivity times λ is 14.0 × 10⁻¹⁶ Ω m² in the ab plane and 17.3 along c, with a harmonic mean of 14.9."]}, "run_times": {"this_property": ["r²SCAN single point with band energies, 2 runs (7 atoms, 294 k-points): 17 s (bands at 65 k-points) and 18 s (bands at 147 k-points) on 4 vCPUs (AMD EPYC).", "r²SCAN single point with band energies, 3 runs (7 atoms, 294 k-points): from 9 s (bands at 360 k-points) to 16 s (bands at 320 k-points) on 16 vCPUs (AMD EPYC), summing to 40 s.", "BoltzTraP2, band interpolation and Boltzmann transport, 3 runs (7 atoms, 5 bands): from 8 s (65 irreducible k-points) to 9 s (360 irreducible k-points) on 4 vCPUs (AMD EPYC), summing to 25 s.", "Together these used 15 vCPU-minutes."]}}